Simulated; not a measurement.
{"formula": "NbFeNi2", "space_group": "I4/mmm", "property": "electric field gradients and quadrupole couplings", "method": {"name": "r²SCAN", "program": "our DFT code", "known_error": "In our tests on 74 crystals, none a known magnet or with a U, 83 quadrupole couplings lay typically 10% from the measured ones, but small ones can be far off, and in four salts with nearly degenerate d orbitals Fe's Mössbauer splittings were mostly 1.6 to 3 times too large."}, "notes": ["The gradients are for atoms at rest. Vzz is the tensor's principal value of largest size. A coupling is the size of eQVzz/h, for the isotope's tabulated quadrupole moment Q (Stone, IAEA, INDC(NDS)-0833, 2021).", "The gradient at Ni is less sure than the known error says. In our repeats of gradients over 0.3 × 10²¹ V/m² that passed our other checks, our DFT code's and VASP's sizes differed by over a quarter at 17 of 48 sites of Ni and 12 of 44 of Ir, against 4% of all others.", "The gradients are those of the magnetic state, whose order, uneven filling of the orbitals or slight distortion can give a site a gradient or an asymmetry that the structure's symmetry forbids. Where it makes a site's atoms differ, the largest is given. An NQR line leaves out the hyperfine field of that order, which would split it.", "The remaining notes are on the crystal's structure and ground state.", "r²SCAN puts the magnetic metals Cr, Fe and Co too low in energy beside many of their compounds, so one that has been made can seem unstable, most of all where that element is among its competing phases.", "r²SCAN can give a metal moments that are too large, or that the real one lacks, and can choose the wrong order."], "caution": "Some of these results are doubtful; see the notes after them.", "values": {"sites": {"Nb": {"Vzz_1e21_V_per_m2": 1.61, "asymmetry": 0.0, "Vzz_axis": "along c", "isotope": "93Nb", "quadrupole_coupling_size_MHz": 12.5, "highest_NQR_line_MHz": 2.08}, "Fe": {"Vzz_1e21_V_per_m2": 2.07, "asymmetry": 0.0}, "Ni": {"Vzz_1e21_V_per_m2": -1.07, "asymmetry": 0.0, "isotope": "61Ni", "quadrupole_coupling_size_MHz": 4.19, "highest_NQR_line_MHz": 2.1}}}, "structure": {"cell": {"a": 3.651, "c": 7.463}, "sites": [["Nb", "2a", 0, 0, 0], ["Fe", "2b", 0, 0, 0.5], ["Ni", "4d", 0, 0.5, 0.25]], "relaxed_in": "r²SCAN", "starting_structure": "a calculated one from the Alexandria database"}, "ground_state": {"method": "r²SCAN", "program": "our DFT code", "energy_above_hull_meV_per_atom": 70, "magnetic_order": "ferromagnetic"}, "notes_on_the_results": {"notes": ["By Löwdin's projections, Nb's d orbitals hold 4.54 electrons, and dxy + dx²−y² − (dxz + dyz)/2 − dz² is +0.11, with z along the axis of Vzz. These counts move charge from anions to cations, so they compare only between sites with like neighbours, and to about 0.03 electron. A positive imbalance makes Vzz more positive, but uneven p orbitals, which aren't counted, often outweigh it.", "At Fe and Ni, a coarser mesh of k-points may change the gradient by up to a quarter, or by 0.04 × 10²¹ V/m² where it is small."]}, "run_times": {"this_property": ["Our DFT code, r²SCAN single point with electric field gradients, 2 runs (4 atoms, spin-polarised): 39 s (8,192 k-points) and 98 s (21,296 k-points) on 16 vCPUs (AMD EPYC).", "Our DFT code, r²SCAN single point (4 atoms, 4,500 k-points, spin-polarised): 91 s on 4 vCPUs (AMD EPYC).", "Together these used 43 vCPU-minutes."]}}